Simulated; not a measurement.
{"formula": "Ca3Pt7B2", "space_group": "R-3m", "property": "Bader charges", "method": {"name": "r²SCAN, with Bader's analysis of the density", "program": "our DFT code", "known_error": "In our tests on over 100 crystals, our DFT code's and VASP's mean charges of an element differed by 0.01 e in the median, and by about 0.3 e at most, in perchlorates, where our DFT code's match a calculation with all the electrons."}, "notes": ["Sites are numbered by element in the order of the structure's list, and are given only where an element's atoms differ by 0.05 e or more.", "A Bader charge is not an oxidation state: in a salt it's usually smaller, and in an alloy it also counts how the atoms share the space.", "Our own script averages the atoms' charges, and gives any maximum of the density on a bond between two like atoms of a non-metal or metalloid to those atoms.", "Electrons between the atoms, as in an electride, count as an atom's unless the density has a maximum there.", "The values leave out spin–orbit coupling."], "structure": {"cell": {"a": 5.49, "c": 22.737}, "sites": [["Ca", "3a", 0, 0, 0], ["Ca", "6c", 0, 0, 0.144], ["Pt", "3b", 0, 0, 0.5], ["Pt", "18h", 0.1656, 0.8344, 0.3992], ["B", "6c", 0, 0, 0.3316]], "relaxed_in": "r²SCAN", "starting_structure": "a calculated one, made by putting other elements into a structure from the Materials Project or the Crystallography Open Database and relaxing it with the learned potential PET-OMat"}, "values": {"mean_charges_e": {"Ca": 1.43, "Pt": -0.71, "B": 0.35}, "charges_of_unlike_sites_e": {"Pt1": -0.8, "Pt2": -0.7}, "mean_basin_volumes_Å3": {"Ca": 12.9, "Pt": 20.9, "B": 6.3}}, "ground_state": {"method": "r²SCAN", "program": "our DFT code", "energy_above_hull_meV_per_atom": 0, "magnetic_order": "none"}, "run_times": {"this_property": ["Our DFT code, r²SCAN single point with Bader charges (12 atoms, 500 k-points): 37 s on 4 vCPUs (AMD EPYC)."]}}